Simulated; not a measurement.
{"formula": "LuPtGa", "space_group": "Pnma", "property": "relaxed structure and formation energy", "method": {"name": "r²SCAN", "program": "dft", "known_error": "On alloys and other crystals with few anions or none in our tests, it missed measured formation enthalpies by 0.05 eV per atom and volumes by 1.5% on average. Its competing phases and elements may have used any of our builds. Put on one zero, their energies agreed within 0.13 meV per atom in nine of ten, but about one magnetic run in fifty ended in another state."}, "notes": ["A learned potential took the relaxation's first steps, and DFT finished it. No distortion of lower symmetry was looked for, except any that an order of spins or orbitals brings, so the crystal may be unstable against one.", "The values with spin–orbit coupling rest on a further run, with no atom moved. All the others leave it out.", "The hull is built from a list of measured and predicted phases of these elements, in the same method. Most of those were relaxed by a learned potential and then loosely by DFT, which in a few left the potential's cell as it was.", "In our tests the cohesive energies of 22 transition metals missed by 0.4 eV per atom on average, and a compound carries its elements' errors in proportion.", "The states at the Fermi level are averaged over about 0.1 eV.", "The formation energy is relative to hcp Lu (ferromagnetic in r²SCAN, unlike the real metal; the moments lower that metal by about 25 meV per Lu atom), fcc Pt and α-Ga."], "caution": "Some of these results are doubtful; see the notes after them.", "structure": {"cell": {"a": 6.717, "b": 4.372, "c": 7.577}, "sites": [["Lu", "4c", 0.0124, 0.25, 0.2006], ["Pt", "4c", 0.2745, 0.25, 0.9032], ["Ga", "4c", 0.176, 0.25, 0.5761]], "relaxed_in": "r²SCAN", "before_relaxation": {"source": "a calculated one from the Materials Project", "space_group": "Pnma", "cell": {"a": 6.716, "b": 4.358, "c": 7.578}, "sites": [["Lu", "4c", 0.0123, 0.25, 0.2005], ["Pt", "4c", 0.2724, 0.25, 0.9036], ["Ga", "4c", 0.176, 0.25, 0.5763]]}}, "values": {"formation_energy_eV_per_atom": -1.184, "energy_above_hull_meV_per_atom": 0, "cohesive_energy_eV_per_atom": 5.47, "band_gap_eV": 0.0, "states_at_fermi_level_per_eV_per_atom": 0.44, "unenhanced_sommerfeld_coefficient_mJ_per_K2_per_mol_of_atoms": 1.04, "density_g_per_cm3": 13.13, "volume_Å3_per_atom": 18.54, "magnetic_order": "none", "formation_energy_with_spin_orbit_eV_per_atom": -1.179, "band_gap_with_spin_orbit_eV": 0.0, "states_at_fermi_level_with_spin_orbit_per_eV_per_atom": 0.43, "dimensions_of_bonding": 3, "is_polar": false, "nearest_neighbours_Å": {"Pt–Ga": 2.56, "Lu–Pt": 2.86}, "neighbours": {"Lu": "5 Pt (1 at 2.86, 2 at 3.02 and 2 at 3.03 Å), 6 Ga at 3.04 to 3.17 Å and 2 Lu at 3.44 Å [1 more Pt at 3.40 Å]", "Pt": "4 Ga (1 at 2.56, 2 at 2.57 and 1 at 2.70 Å) and 5 Lu (1 at 2.86, 2 at 3.02 and 2 at 3.03 Å)", "Ga": "4 Pt (1 at 2.56, 2 at 2.57 and 1 at 2.70 Å) and 6 Lu at 3.04 to 3.17 Å"}, "shortest_distances_of_other_pairs_Å": {"Ga–Ga": 3.42}, "lowest_mixture_of_other_formulas": [{"formula": "Lu2PtGa3", "space_group": "P6_3/mmc", "share_of_atoms": 0.4, "formation_energy_eV_per_atom": -0.959, "structure_is_by_analogy": true}, {"formula": "Lu4Pt7Ga6", "space_group": "Im-3m", "share_of_atoms": 0.378, "formation_energy_eV_per_atom": -1.117, "structure_is_by_analogy": true}, {"formula": "LuPt", "space_group": "Pnma", "share_of_atoms": 0.222, "formation_energy_eV_per_atom": -1.38, "structure_is_from": "the Materials Project"}], "energy_above_that_mixture_meV_per_atom": -72}, "notes_on_the_results": {"notes": ["Learned potentials relaxed some other structures of this formula and put them higher, and DFT didn't calculate them, so one may still be lower. The nearest is in space group P-62m, and is estimated to lie about 15 meV per atom higher.", "The relaxed crystal is itself among the listed phases, one from the Materials Project, and the Materials Project or the COD lists a sample in its space group.", "No lower state came from starting with parallel or opposed spins."]}, "run_times": {"relaxation_and_ground_state": ["r²SCAN single point, 8 runs (12 atoms): from 16 s (144 k-points, light settings) to 39 s (144 k-points, spin-polarised, light settings) on 4 vCPUs (AMD EPYC), summing to 3.3 min.", "r²SCAN single point, 4 runs: from 12 s (12 atoms, 400 k-points) to 30 s (24 atoms, 80 k-points, spin-polarised, light settings) on 16 vCPUs (AMD EPYC), summing to 82 s.", "r²SCAN relaxation, 2 runs (12 atoms): 16 s (168 k-points, 6 steps) and 19 s (400 k-points, 5 steps) on 16 vCPUs (AMD EPYC).", "r²SCAN single point with band energies (12 atoms, 210 k-points, bands at 198 k-points): 20 s on 16 vCPUs (AMD EPYC).", "r²SCAN single point with density of states (12 atoms, 108 k-points, 864-point k-mesh for the density of states): 15 s on 16 vCPUs (AMD EPYC).", "r²SCAN+SOC single point with density of states (12 atoms, 108 k-points, 864-point k-mesh for the density of states): 52 s on 16 vCPUs (AMD EPYC).", "Together these used 68 vCPU-minutes."]}}